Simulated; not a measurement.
{"formula": "SrHf3As4", "space_group": "P6_3/mmc", "property": "plasma frequency and Fermi velocity", "method": {"name": "r²SCAN", "program": "The DFT code and BoltzTraP2 26.3.1", "known_error": "In our tests on 28 metals, its plasma frequencies missed the measured ones by 13% in the median and were mostly too high, most of all in the magnets Fe and FeSn, at 1.7 and 2.6 times the measured."}, "notes": ["BoltzTraP2 interpolated the bands from 6400 irreducible k-points. The sums over the Fermi surface are at 300 K, without spin–orbit coupling. The plasma frequency is Drude's, unscreened. All electrons are taken to have one mean free path λ, which isn't calculated. Correlations that make electrons heavier are left out."], "structure": {"cell": {"a": 3.907, "c": 26.55}, "sites": [["Sr", "2c", "1/3", "2/3", 0.25], ["Hf", "2a", 0, 0, 0], ["Hf", "4f", "1/3", "2/3", 0.615], ["As", "4e", 0, 0, 0.1716], ["As", "4f", "1/3", "2/3", 0.0573]], "relaxed_in": "r²SCAN", "starting_structure": "a calculated one from the Alexandria database"}, "values": {"plasma_frequency_eV": 3.25, "rms_fermi_velocity_1e5_m_per_s": 5.6, "resistivity_times_mean_free_path_1e-16_ohm_m2": 27.0, "lowest_plasma_frequency_eV": 2.54, "highest_plasma_frequency_eV": 3.56, "resistivity_times_mean_free_path_along_best_axis_1e-16_ohm_m2": 23.2, "resistivity_times_mean_free_path_along_worst_axis_1e-16_ohm_m2": 40.2}, "ground_state": {"method": "r²SCAN", "program": "dft", "energy_above_hull_meV_per_atom": 47, "magnetic_order": "none"}, "notes_on_the_results": {"notes": ["The plasma frequency is 3.56 eV in the ab plane and 2.54 along c, with a root mean square of 3.25. On their own k-mesh, these sums have 0.28 states per eV and atom at the Fermi level.", "The resistivity times λ is 23.2 × 10⁻¹⁶ Ω m² in the ab plane and 40.2 along c, with a harmonic mean of 27.0."]}, "run_times": {"this_property": ["r²SCAN single point with band energies, 18 runs (16 atoms, 200 k-points): from 8 s (bands at 38 k-points) to 4.0 min (bands at 1,280 k-points) on 16 vCPUs, summing to 35 min.", "BoltzTraP2, band interpolation and Boltzmann transport, 6 runs (16 atoms): from 3 s (10 bands, 38 irreducible k-points) to 56 s (10 bands, 2,448 irreducible k-points) on 4 vCPUs (AMD EPYC), summing to 79 s.", "BoltzTraP2, band interpolation and Boltzmann transport (16 atoms, 10 bands, 6,400 irreducible k-points): 4.0 min on 32 vCPUs (AMD EPYC).", "Together these used 11 vCPU-hours."]}}